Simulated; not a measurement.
{"material": "amorphous Si₀.₆Nb₀.₄O₁.₆N₀.₄ on GaN", "family": "amorphous insulators on GaN and silicon carbide", "design": {"channel": "GaN", "host": "Si", "guest": "Nb", "share": 0.4, "nitrogen": 0.2}, "what": "one cell of amorphous Si₀.₆Nb₀.₄O₁.₆N₀.₄", "formula": "Nb15N15O59Si22", "method": "Quenched from the melt with the learned potential PET-MAD, which also gave the vibrations, and relaxed with its cell in r²SCAN (our DFT code). The gap with vibrations is from one snapshot, so its difference from the gap at rest is noisy. A gap is at Γ. It passes over one filled level for every 20 anions, and up to as many empty ones that are spread over fewer than ten atoms. The optical permittivity is from r²SCAN in VASP.", "check_against_measurements": {"summary": "Barriers for holes were compared with 18 photoemission values from three groups, mostly of simple oxides on GaN. A change of insulator within one group's values was 0.63 eV off, against 1.03 eV for predicting no change, but among the metal oxides alone it was hardly better than predicting no change. Barriers for electrons failed the same check (1.6 eV off, no better than no change), and oxynitrides, the interface's own dipole and the other properties are unchecked.", "properties": {"barrier for holes": {"bar": "missed, with an error in a change of 0.63 eV, where 0.5 was allowed and predicting no change gives 1.03", "least_change_taken_as_resolved": "0.65 eV"}}, "failed": {"barrier for electrons": "an error in a change of 1.63 eV, against a bar of 0.50 and 1.60 for predicting no change"}}, "known_limit": "Against 12 measured cases on GaN and SiC, ten of this method's conduction edges were within about 0.8 eV, as often high as low. MgO's was about 3 eV too low, and that of an oxide of Al and Ti 1.5 eV too high. So a change in the barrier for electrons between insulators was no better than predicting none.", "caveats": ["By our own rule, a cell is partly crystallised if its cations' strongest Bragg peak is over half a perfect crystal's. Glassy ones have 0.15 to 0.4 of it, and some lie between.", "The hybrid's gaps of these glasses can miss those of real films by about 2 eV either way. Silica's is 9.9 eV against a measured 8.9 (Afanas'ev and Stesmans, 2000), and MgO's barriers on GaN are 2.3 eV for holes and 0.1 for electrons, against a measured 1.2 and 2.8 (Supardan and colleagues, 2019)."], "quench_ps": 13.8, "partly_crystallised": false, "density_g_cm3": 3.059, "optical_permittivity_zz": 3.29, "gap_ev": {"r2scan": 2.953, "hse06": 3.882, "dielectric_dependent_pbe0": 5.097, "dielectric_dependent_pbe0_with_vibrations": 5.26}, "cations": {"Nb": {"anions_around": 4.933, "median_bond_angstrom": 1.92}, "Si": {"anions_around": 4.0, "median_bond_angstrom": 1.639}}, "largest_force_left_ev_angstrom": 0.059, "structure_from_learned_potential": {"lattice_angstrom": [[12.003, 0.0, 0.0], [0.0, 12.003, 0.0], [0.0, 0.0, 12.003]], "sites_fractional": [["O", 0.6412, 0.7828, 0.0465], ["O", 0.1128, 0.7035, 0.8583], ["O", 0.1416, 0.5613, 0.0198], ["Si", 0.5142, 0.2956, 0.9029], ["N", 0.329, 0.0346, 0.7053], ["Si", 0.6307, 0.9958, 0.6509], ["Si", 0.3975, 0.0623, 0.586], ["O", 0.1438, 0.8323, 0.0267], ["O", 0.8479, 0.43, 0.1963], ["O", 0.321, 0.6121, 0.8875], ["O", 0.8033, 0.3888, 0.9868], ["O", 0.8852, 0.2018, 0.6836], ["N", 0.64, 0.2341, 0.885], ["N", 0.8245, 0.6204, 0.4845], ["O", 0.4555, 0.7164, 0.5044], ["Si", 0.1571, 0.513, 0.1451], ["Nb", 0.3, 0.1041, 0.858], ["Si", 0.8339, 0.9901, 0.4909], ["O", 0.0381, 0.3758, 0.6048], ["Si", 0.9141, 0.3242, 0.9443], ["O", 0.1565, 0.4986, 0.8097], ["Nb", 0.0322, 0.885, 0.1183], ["Nb", 0.755, 0.166, 0.8098], ["Si", 0.9929, 0.8837, 0.656], ["O", 0.4865, 0.5313, 0.3822], ["N", 0.64, 0.1905, 0.154], ["O", 0.2869, 0.8996, 0.298], ["O", 0.3671, 0.5119, 0.6693], ["Si", 0.776, 0.4681, 0.0905], ["O", 0.1104, 0.7993, 0.2294], ["N", 0.7024, 0.0285, 0.7644], ["O", 0.4037, 0.2257, 0.8598], ["Nb", 0.298, 0.0308, 0.3812], ["O", 0.7761, 0.2393, 0.4633], ["N", 0.3938, 0.9459, 0.5001], ["O", 0.9993, 0.2027, 0.4641], ["Si", 0.2669, 0.9055, 0.7191], ["N", 0.129, 0.8919, 0.6935], ["Nb", 0.642, 0.2207, 0.5315], ["N", 0.1535, 0.1415, 0.859], ["O", 0.3962, 0.7144, 0.2932], ["Nb", 0.7575, 0.7303, 0.3908], ["N", 0.9379, 0.5871, 0.698], ["N", 0.2562, 0.8997, 0.8619], ["O", 0.918, 0.4282, 0.3945], ["Si", 0.4813, 0.6656, 0.3829], ["Si", 0.5649, 0.4214, 0.377], ["Nb", 0.6612, 0.0289, 0.1224], ["Nb", 0.5161, 0.1615, 0.2734], ["O", 0.6686, 0.8092, 0.8369], ["O", 0.6081, 0.7112, 0.3538], ["O", 0.9339, 0.9816, 0.5809], ["Si", 0.5995, 0.8561, 0.9406], ["O", 0.5568, 0.3484, 0.4916], ["Si", 0.0881, 0.2931, 0.1186], ["Si", 0.8069, 0.4804, 0.4566], ["O", 0.6951, 0.4693, 0.3793], ["O", 0.8316, 0.7178, 0.2593], ["O", 0.5412, 0.0035, 0.2107], ["O", 0.5011, 0.4218, 0.8475], ["O", 0.5483, 0.6569, 0.7362], ["O", 0.3589, 0.0281, 0.9934], ["O", 0.343, 0.8176, 0.0817], ["O", 0.5306, 0.0906, 0.6174], ["Si", 0.8695, 0.6732, 0.616], ["Nb", 0.2696, 0.7644, 0.2082], ["O", 0.9362, 0.3846, 0.8258], ["O", 0.0063, 0.0196, 0.2027], ["N", 0.5718, 0.8642, 0.6362], ["O", 0.145, 0.0658, 0.3764], ["O", 0.0468, 0.5063, 0.2256], ["Si", 0.5827, 0.3257, 0.1373], ["O", 0.7902, 0.8665, 0.4499], ["Nb", 0.7869, 0.7554, 0.1074], ["Si", 0.0414, 0.1249, 0.9473], ["O", 0.6255, 0.9851, 0.9772], ["O", 0.4921, 0.3154, 0.0382], ["O", 0.9475, 0.8734, 0.7845], ["O", 0.3606, 0.1229, 0.2714], ["O", 0.339, 0.1462, 0.4991], ["O", 0.3476, 0.8084, 0.6674], ["O", 0.7877, 0.6004, 0.0681], ["Si", 0.1864, 0.596, 0.8977], ["O", 0.8746, 0.0511, 0.3788], ["N", 0.9103, 0.1837, 0.9238], ["Nb", 0.0231, 0.4687, 0.7299], ["N", 0.5267, 0.3314, 0.271], ["Si", 0.4422, 0.8325, 0.5717], ["O", 0.2386, 0.6057, 0.1994], ["O", 0.1039, 0.1724, 0.064], ["O", 0.6482, 0.4413, 0.1216], ["O", 0.6803, 0.2428, 0.6731], ["O", 0.7171, 0.0368, 0.546], ["Si", 0.3529, 0.8949, 0.9681], ["Nb", 0.9111, 0.2853, 0.5647], ["Si", 0.9596, 0.41, 0.2665], ["Nb", 0.0081, 0.1269, 0.3253], ["O", 0.0112, 0.3626, 0.0308], ["Nb", 0.435, 0.5523, 0.7861], ["O", 0.8099, 0.4176, 0.5742], ["O", 0.7498, 0.721, 0.6599], ["O", 0.7653, 0.9269, 0.1706], ["O", 0.5712, 0.1281, 0.4063], ["O", 0.9544, 0.7743, 0.5853], ["O", 0.4686, 0.8474, 0.9146], ["Nb", 0.0884, 0.8581, 0.8648], ["O", 0.193, 0.38, 0.137], ["N", 0.0159, 0.2775, 0.244], ["Si", 0.6342, 0.759, 0.717], ["N", 0.9145, 0.8053, 0.0448], ["O", 0.0289, 0.9889, 0.9686]]}, "structure_after_r2scan": {"lattice_angstrom": [[11.697, 0.226, -0.3], [0.226, 11.856, 0.051], [-0.3, 0.051, 12.402]], "sites_fractional": [["O", 0.6475, 0.7812, 0.0389], ["O", 0.1066, 0.707, 0.8736], ["O", 0.1381, 0.5539, 0.0202], ["Si", 0.5099, 0.2952, 0.9048], ["N", 0.3248, 0.0309, 0.7042], ["Si", 0.6282, 0.9926, 0.6491], ["Si", 0.3838, 0.0603, 0.5852], ["O", 0.1634, 0.841, 0.0481], ["O", 0.8448, 0.4243, 0.1952], ["O", 0.3216, 0.6179, 0.8994], ["O", 0.7953, 0.3915, 0.9867], ["O", 0.8864, 0.1918, 0.6865], ["N", 0.6374, 0.2302, 0.8836], ["N", 0.8251, 0.6202, 0.4856], ["O", 0.4535, 0.7126, 0.5022], ["Si", 0.1587, 0.5132, 0.145], ["Nb", 0.3026, 0.1007, 0.8546], ["Si", 0.828, 0.9926, 0.4874], ["O", 0.0509, 0.3515, 0.6252], ["Si", 0.9096, 0.328, 0.9459], ["O", 0.1627, 0.4942, 0.8227], ["Nb", 0.0329, 0.8955, 0.1213], ["Nb", 0.7521, 0.1677, 0.8048], ["Si", 0.9878, 0.8852, 0.6601], ["O", 0.4834, 0.5344, 0.3728], ["N", 0.651, 0.1927, 0.1563], ["O", 0.2941, 0.9176, 0.2748], ["O", 0.355, 0.5252, 0.6829], ["Si", 0.7724, 0.469, 0.0893], ["O", 0.1098, 0.8095, 0.234], ["N", 0.7028, 0.0292, 0.7593], ["O", 0.3969, 0.2281, 0.8579], ["Nb", 0.2975, 0.0323, 0.3757], ["O", 0.7715, 0.2308, 0.4774], ["N", 0.3842, 0.9426, 0.5012], ["O", 0.9989, 0.2022, 0.4607], ["Si", 0.2683, 0.9, 0.7221], ["N", 0.1259, 0.8889, 0.7033], ["Nb", 0.6335, 0.2177, 0.5343], ["N", 0.1516, 0.1374, 0.8614], ["O", 0.3873, 0.7241, 0.2938], ["Nb", 0.7591, 0.7316, 0.3866], ["N", 0.9543, 0.5757, 0.6875], ["N", 0.2608, 0.8928, 0.8611], ["O", 0.9276, 0.4356, 0.3877], ["Si", 0.4767, 0.6698, 0.3814], ["Si", 0.565, 0.4214, 0.3685], ["Nb", 0.658, 0.034, 0.1168], ["Nb", 0.513, 0.1645, 0.2699], ["O", 0.681, 0.8096, 0.8353], ["O", 0.6041, 0.7161, 0.3558], ["O", 0.9326, 0.9843, 0.578], ["Si", 0.6105, 0.8582, 0.9334], ["O", 0.5514, 0.3479, 0.4788], ["Si", 0.0924, 0.2905, 0.1226], ["Si", 0.8153, 0.4793, 0.4518], ["O", 0.698, 0.4655, 0.3769], ["O", 0.8319, 0.7113, 0.261], ["O", 0.532, 0.0145, 0.1962], ["O", 0.4972, 0.4245, 0.8541], ["O", 0.5503, 0.6562, 0.7458], ["O", 0.3648, 0.0246, 0.9873], ["O", 0.3684, 0.812, 0.0778], ["O", 0.5223, 0.0892, 0.6122], ["Si", 0.8713, 0.6667, 0.6159], ["Nb", 0.2682, 0.7745, 0.1907], ["O", 0.9295, 0.3912, 0.8323], ["O", 0.9903, 0.0313, 0.1976], ["N", 0.5721, 0.8595, 0.6378], ["O", 0.1365, 0.0535, 0.3727], ["O", 0.048, 0.5086, 0.2214], ["Si", 0.5846, 0.327, 0.1347], ["O", 0.7895, 0.8677, 0.4465], ["Nb", 0.7935, 0.7558, 0.1109], ["Si", 0.0446, 0.1273, 0.95], ["O", 0.6328, 0.9873, 0.9721], ["O", 0.491, 0.3094, 0.0354], ["O", 0.9449, 0.882, 0.7846], ["O", 0.3537, 0.1404, 0.2798], ["O", 0.3236, 0.1468, 0.4982], ["O", 0.3482, 0.803, 0.666], ["O", 0.7943, 0.6005, 0.0699], ["Si", 0.1859, 0.5944, 0.9076], ["O", 0.8651, 0.0538, 0.3787], ["N", 0.9091, 0.187, 0.9242], ["Nb", 0.0314, 0.4538, 0.7393], ["N", 0.5297, 0.3351, 0.2617], ["Si", 0.4393, 0.8271, 0.5719], ["O", 0.2391, 0.6135, 0.1883], ["O", 0.1111, 0.1702, 0.0654], ["O", 0.6412, 0.4472, 0.1147], ["O", 0.671, 0.2503, 0.6725], ["O", 0.7098, 0.0331, 0.5461], ["Si", 0.3626, 0.8881, 0.967], ["Nb", 0.9194, 0.2733, 0.5718], ["Si", 0.964, 0.4123, 0.2646], ["Nb", 0.9992, 0.1272, 0.3246], ["O", 0.0092, 0.3617, 0.0349], ["Nb", 0.4318, 0.5613, 0.7959], ["O", 0.8242, 0.4126, 0.5651], ["O", 0.7512, 0.7048, 0.667], ["O", 0.7619, 0.9242, 0.1727], ["O", 0.5677, 0.1265, 0.4007], ["O", 0.9479, 0.7746, 0.5948], ["O", 0.4763, 0.8469, 0.9043], ["Nb", 0.0899, 0.864, 0.8684], ["O", 0.1985, 0.3773, 0.1431], ["N", 0.023, 0.2767, 0.2442], ["Si", 0.6383, 0.754, 0.722], ["N", 0.9215, 0.8061, 0.0509], ["O", 0.0325, 0.9895, 0.9704]]}, "run_times": ["r²SCAN and HSE06 on the channel's crystal in our DFT code (4 atoms): 11 s on 16 vCPUs (Intel Xeon).", "melt, quench and vibrations of the glass with PET-MAD, 6 runs (111 atoms): 1,052 to 2,644 s each on 4 vCPUs (AMD EPYC, Intel Xeon).", "r²SCAN relaxation of the glass in our DFT code, 6 runs (111 atoms): 188 to 698 s each on 16 vCPUs (AMD EPYC).", "levels of the glass in our DFT code, once with HSE06 and twice with dielectric-dependent PBE0, 6 runs (111 atoms): 223 to 380 s each on 16 vCPUs (AMD EPYC).", "melt and quench of the insulator on the channel with PET-MAD, 10 runs (296 atoms): 848 to 4,477 s each on 16 vCPUs (AMD EPYC, Intel Xeon).", "r²SCAN relaxation of the stack in our DFT code, 10 runs (386 atoms): 405 to 995 s each on 16 vCPUs (AMD EPYC, Intel Xeon)."]}